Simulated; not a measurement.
{"formula": "Na3LiSn2O6", "space_group": "C2/m", "property": "spin–orbit splittings at the band edges", "method": {"name": "r²SCAN with spin–orbit coupling", "program": "dft", "known_error": "In our tests on 11 semiconductors with no atom heavier than tellurium, r²SCAN's split-off energies were typically 5% under the measured ones (in Carrier and Wei, arXiv:cond-mat/0403409), while its gaps are usually too narrow, and its spin splittings have had only one test against measurement (Sakano et al., arXiv:1205.3005)."}, "notes": ["The bands, and so the gap, were made self-consistent with spin–orbit coupling, with no atom moved.", "The crystal has an inversion, which with time reversal keeps every level twofold, so no band's spins are split.", "Coordinates of k are in the reciprocal axes of the conventional cell.", "The remaining notes are on the crystal's structure and ground state.", "The gap in r²SCAN is typically 20 to 30% too narrow, by our tests."], "caution": "The crystal's structure or ground state is in some doubt; see the notes after the results.", "structure": {"cell": {"a": 5.499, "b": 9.56, "c": 5.522, "beta": 107.14}, "sites": [["Na", "2a", 0, 0, 0], ["Na", "4h", 0, 0.1571, 0.5], ["Li", "2d", 0, 0.5, 0.5], ["Sn", "4g", 0, 0.3333, 0], ["O", "4i", 0.3126, 0, 0.7701], ["O", "8j", 0.2505, 0.3179, 0.7843]], "relaxed_in": "r²SCAN", "starting_structure": "a calculated one from the Open Quantum Materials Database"}, "values": {"r²SCAN_gap_without_the_coupling_eV": 3.52, "r²SCAN_gap_with_the_coupling_eV": 3.53, "valence_top_at": "near k = (0.44, 0.54, 0.1)", "conduction_bottom_at": "Γ", "valence_spin_splitting_meV": 0, "valence_spin_splitting_coefficient_α_eV_Å": 0, "conduction_spin_splitting_meV": 0, "conduction_spin_splitting_coefficient_α_eV_Å": 0}, "ground_state": {"method": "r²SCAN", "program": "dft", "energy_above_hull_meV_per_atom": 20, "magnetic_order": "none"}, "notes_on_the_results": {"notes": ["Without the coupling, neither edge is a threefold level that lies clear of the other bands, so no split-off energy is given.", "The remaining notes are on the crystal's structure and ground state.", "The crystal lies 20 meV per atom above another structure of this formula, one from Alexandria in space group C2/m too but with its atoms arranged differently."]}, "run_times": {"this_property": ["r²SCAN+SOC single point with band energies (12 atoms, 80 k-points, with a search for the band edges over many further k-points): 11 s on 16 vCPUs (Intel Xeon)."]}}